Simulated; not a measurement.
{"material": "amorphous SiO₂/largely crystalline HfO₂ with an oxide layer of 50% Li and 50% Ti", "family": "dipole layers between amorphous silica and largely crystalline hafnia", "design": {"dopant": "Li", "codopant": "Ti", "share": 50}, "added_cations_1e14_per_cm2": {"Li": 3.63, "Ti": 3.63}, "method": "Learned potentials made this structure. NEP89 quenched the two films, and PET-MAD relaxed them, and then, with every mass set to 25 u, melted the middle of the stack at 5000 K, held it at 3200 K for 4.5 ps, cooled it to 1400 K in 9 ps and then to 100 K, and relaxed it. r²SCAN at 500 eV (PAW, Γ point, dipole correction) then relaxed it for up to 12 steps, towards 0.12 eV/Å. Atoms tagged 0 stayed where the potentials put them, and those tagged 2 moved as one body. The undoped stacks' and crystalline oxides' values were calculated beforehand in the DFT code, with the same PAW files. A threshold shift is the vacuum step of a blank, which is the same stack with a layer of HfO₂, less this stack's.", "check_against_measurements": "This method missed its check: for six elements, differences between mean shifts were 0.32 V off, where 0.25 was allowed and predicting no change gives 0.44. That supports a large change's direction, and not its size. The other quantities are unchecked. No measured shift was compared for Li. Measured with Ti alone, in other stacks: about +0.25 V for 1 nm of its oxide (Maeng et al., Applied Physics Letters 96, 082905, 2010).", "limits": "There is no silicon channel, gate metal or fixed charge, and the layer was put at the interface by hand. The potentials have no explicit long-range electrostatics. PET-MAD's energies favour large dipoles more than r²SCAN's do, so it probably exaggerates differences between layers. The slab's free faces can set its gap. The melt's height is fixed by an assumed volume for each oxide, which the added thickness mostly repeats.", "note": "This is one small glass. Its step scatters from glass to glass by 0.6 to 1.2 V, depending on the layer, so only the mean of many is a prediction. A state's shares are as the DFT code divides it among the atoms, and another division would give other shares.", "zero_of_the_shifts": "The blank only adds HfO₂ to HfO₂, which should shift nothing, yet its vacuum step lies 0.26 ± 0.05 V from that of the stack with no layer, for an unknown cause. So the zero of these shifts is unsure by about that much, and those from the blank were mostly more negative than the measured ones.", "threshold_shift_of_all_cells_V": {"mean": -0.652, "standard_error": 0.075, "cells": 128, "mean_from_the_stack_with_no_layer": -0.387}, "r2SCAN": {"vacuum_step_hafnia_less_silica_eV": -0.69, "slab_gap_eV": 3.439, "highest_filled_state_shares": {"O": 0.96, "Si": 0.0, "Hf": 0.04, "Ti": 0.0, "Li": 0.0}, "lowest_empty_state_shares": {"O": 0.22, "Si": 0.01, "Hf": 0.05, "Ti": 0.72, "Li": 0.0}, "threshold_shift_V": -0.676, "largest_force_left_eV_per_angstrom": 0.086, "dopants": {"Li": {"effective_coordination_number": 3.43, "oxygen_bond_angstrom": 2.048, "share_of_its_oxygens_on_Si": 0.62, "share_of_its_oxygens_on_Hf": 0.5}, "Ti": {"effective_coordination_number": 4.22, "oxygen_bond_angstrom": 1.855, "share_of_its_oxygens_on_Si": 0.31, "share_of_its_oxygens_on_Hf": 0.62}}, "Si_O_Si_bridges": 42, "oxygens_on_one_Si": 12, "O_O_bonds": 0}, "structure_from_the_learned_potentials": {"cell_angstrom": [10.5, 10.5, 28.0], "elements": "O O O O O Si Si O Si Si Si Si O O O O O O Si O O O Si O Si Si O Si Si O O O O O O Si O O O O Si O O O O Si Si Si O O O Si Si Si O O O O O O O Si O O O Si O O Si Si O O Hf O O O Hf Hf O O O O Hf O O Hf O O Hf O Hf O O O Hf O O O O O Hf Hf O O O O O O O Hf O O O O O O O Hf Hf Hf Hf O O O O O Hf O O Hf Hf O O Hf Hf O O Hf Hf O Hf Hf O O Ti O Ti O Li O Ti O Li Li Li O Ti O O O O O", "tags": "000111011101001011000011101100111010001100010100101011000010011110001111122112112121112111222211122221122222211211121122211122222212112112111221111111111111111111", "positions_angstrom": [[0.65, 7.372, 8.545], [7.923, 1.244, 8.774], [8.606, 9.774, 5.761], [1.826, 3.055, 13.002], [2.824, 9.686, 10.714], [7.699, 6.795, 9.941], [7.054, 9.508, 6.204], [6.348, 7.436, 10.549], [7.943, 2.836, 9.123], [6.574, 2.897, 13.197], [3.577, 5.791, 7.136], [2.665, 8.275, 11.556], [9.646, 9.429, 8.069], [1.666, 3.479, 5.209], [8.961, 7.798, 10.088], [0.365, 2.667, 7.307], [10.263, 4.57, 12.151], [4.24, 8.107, 11.958], [6.63, 6.561, 6.939], [2.725, 1.775, 6.83], [2.504, 6.864, 6.537], [7.392, 6.573, 8.384], [1.98, 1.425, 13.075], [1.314, 1.006, 11.601], [8.931, 9.308, 15.385], [6.426, 0.661, 8.511], [5.588, 0.619, 9.887], [8.827, 4.221, 11.5], [10.016, 9.482, 6.5], [9.395, 3.806, 5.436], [9.041, 3.167, 10.275], [8.098, 5.503, 10.822], [1.733, 8.26, 12.876], [0.58, 0.2, 6.318], [6.019, 6.662, 12.996], [1.262, 1.297, 7.32], [8.175, 3.65, 7.749], [7.003, 2.709, 5.51], [6.476, 3.134, 9.793], [4.378, 5.656, 10.908], [0.353, 3.848, 6.16], [1.536, 0.612, 8.749], [5.041, 6.431, 7.228], [4.014, 2.614, 10.821], [3.737, 4.37, 6.39], [5.253, 6.875, 11.6], [5.783, 1.675, 5.819], [3.136, 2.977, 5.825], [7.92, 3.658, 12.721], [4.432, 2.27, 5.092], [3.511, 0.921, 13.347], [7.929, 3.869, 6.163], [2.877, 5.646, 10.156], [1.519, 0.071, 10.296], [6.676, 9.743, 7.776], [6.801, 7.912, 6.034], [5.627, 1.62, 7.454], [6.175, 0.134, 5.377], [2.286, 7.113, 10.508], [0.434, 5.36, 6.777], [0.163, 8.031, 6.084], [10.161, 8.466, 9.246], [0.332, 9.418, 10.394], [9.002, 0.342, 14.95], [1.698, 8.776, 17.649], [0.928, 6.899, 6.99], [2.892, 5.455, 8.567], [7.207, 5.324, 6.052], [5.462, 2.113, 10.62], [1.368, 4.384, 12.185], [1.935, 4.425, 10.654], [2.259, 5.582, 12.785], [10.154, 1.725, 15.867], [1.497, 0.169, 20.895], [10.241, 8.274, 22.905], [1.099, 3.247, 16.072], [10.385, 4.894, 16.198], [3.244, 1.586, 21.378], [10.467, 8.769, 15.65], [9.891, 9.361, 18.977], [6.745, 0.216, 22.85], [2.83, 3.835, 18.287], [10.242, 6.834, 21.382], [6.114, 4.334, 16.107], [6.61, 2.095, 14.614], [8.565, 5.271, 18.81], [4.992, 7.949, 21.091], [8.782, 1.405, 17.406], [2.624, 2.181, 17.203], [8.956, 3.428, 15.778], [4.993, 9.422, 22.48], [8.504, 5.42, 20.896], [3.243, 0.216, 22.851], [8.49, 7.946, 21.094], [4.899, 0.877, 14.978], [5.87, 1.056, 16.874], [3.916, 2.729, 15.645], [6.739, 8.275, 22.908], [4.993, 2.7, 21.088], [6.745, 5.465, 22.85], [4.994, 4.171, 22.479], [1.536, 5.147, 18.88], [3.45, 1.332, 18.946], [10.246, 5.465, 22.855], [3.244, 5.467, 22.853], [3.244, 8.276, 22.906], [8.504, 0.169, 20.896], [1.496, 5.419, 20.896], [10.246, 0.214, 22.853], [10.333, 7.94, 17.737], [6.736, 1.304, 19.301], [8.494, 2.697, 21.093], [2.89, 6.724, 19.231], [4.443, 8.838, 17.892], [3.452, 0.341, 16.26], [1.493, 7.947, 21.095], [10.3, 4.215, 18.292], [6.199, 7.714, 17.674], [3.242, 6.836, 21.38], [6.741, 6.836, 21.382], [1.494, 9.421, 22.481], [6.945, 6.549, 19.14], [7.309, 3.841, 18.378], [4.699, 6.365, 17.489], [4.998, 0.173, 20.895], [10.245, 3.024, 22.903], [8.494, 9.42, 22.48], [6.742, 3.026, 22.904], [1.496, 2.697, 21.091], [1.496, 4.17, 22.48], [8.282, 10.416, 18.708], [3.246, 3.025, 22.905], [6.268, 7.54, 15.69], [7.205, 2.712, 16.779], [6.743, 1.587, 21.38], [10.268, 6.626, 19.317], [8.306, 8.483, 14.118], [8.497, 4.171, 22.48], [5.089, 0.228, 18.68], [6.66, 9.287, 18.886], [1.821, 9.737, 15.888], [10.245, 1.584, 21.379], [4.995, 5.422, 20.894], [3.378, 5.57, 15.096], [6.473, 8.116, 14.098], [8.303, 9.004, 16.889], [2.099, 6.654, 14.318], [1.115, 0.816, 14.342], [3.971, 3.956, 12.018], [1.345, 6.23, 17.173], [4.675, 4.327, 15.109], [9.04, 6.255, 17.055], [5.248, 5.07, 18.933], [4.626, 10.268, 12.135], [10.385, 8.726, 12.64], [0.472, 6.039, 14.669], [3.203, 7.408, 17.534], [6.208, 1.782, 12.069], [5.597, 9.732, 14.028], [1.021, 0.859, 17.055], [2.824, 8.047, 15.458], [5.298, 3.917, 13.364]]}, "structure_after_r2SCAN": {"cell_angstrom": [10.5, 10.5, 28.0], "elements": "O O O O O Si Si O Si Si Si Si O O O O O O Si O O O Si O Si Si O Si Si O O O O O O Si O O O O Si O O O O Si Si Si O O O Si Si Si O O O O O O O Si O O O Si O O Si Si O O Hf O O O Hf Hf O O O O Hf O O Hf O O Hf O Hf O O O Hf O O O O O Hf Hf O O O O O O O Hf O O O O O O O Hf Hf Hf Hf O O O O O Hf O O Hf Hf O O Hf Hf O O Hf Hf O Hf Hf O O Ti O Ti O Li O Ti O Li Li Li O Ti O O O O O", "tags": "000111011101001011000011101100111010001100010100101011000010011110001111122112112121112111222211122221122222211211121122211122222212112112111221111111111111111111", "positions_angstrom": [[0.65, 7.372, 8.545], [7.923, 1.244, 8.774], [8.606, 9.774, 5.761], [1.772, 3.192, 12.915], [2.808, 9.807, 10.81], [7.66, 6.868, 9.931], [7.054, 9.508, 6.204], [6.299, 7.532, 10.497], [7.926, 2.842, 9.119], [6.447, 3.061, 13.126], [3.577, 5.791, 7.136], [2.621, 8.362, 11.58], [9.646, 9.429, 8.069], [1.666, 3.479, 5.209], [8.944, 7.828, 10.068], [0.365, 2.667, 7.307], [10.179, 4.695, 12.137], [4.202, 8.167, 11.986], [6.63, 6.561, 6.939], [2.725, 1.775, 6.83], [2.504, 6.864, 6.537], [7.392, 6.573, 8.384], [1.834, 1.565, 12.988], [1.199, 1.137, 11.524], [8.692, 9.677, 15.29], [6.426, 0.661, 8.511], [5.583, 0.639, 9.882], [8.758, 4.298, 11.471], [10.016, 9.482, 6.5], [9.395, 3.806, 5.436], [9.005, 3.226, 10.27], [8.006, 5.564, 10.81], [1.696, 8.324, 12.899], [0.58, 0.2, 6.318], [6.032, 6.77, 12.951], [1.262, 1.297, 7.32], [8.175, 3.65, 7.749], [7.003, 2.709, 5.51], [6.448, 3.15, 9.746], [4.352, 5.741, 10.888], [0.353, 3.848, 6.16], [1.536, 0.612, 8.749], [5.041, 6.431, 7.228], [3.93, 2.64, 10.649], [3.737, 4.37, 6.39], [5.228, 6.959, 11.574], [5.783, 1.675, 5.819], [3.136, 2.977, 5.825], [7.846, 3.736, 12.681], [4.432, 2.27, 5.092], [3.354, 1.058, 13.289], [7.929, 3.869, 6.163], [2.864, 5.751, 10.139], [1.479, 0.119, 10.303], [6.676, 9.743, 7.776], [6.801, 7.912, 6.034], [5.627, 1.62, 7.454], [6.175, 0.134, 5.377], [2.292, 7.224, 10.484], [0.434, 5.36, 6.777], [0.163, 8.031, 6.084], [10.169, 8.477, 9.252], [0.374, 9.421, 10.351], [8.781, 0.701, 14.841], [1.571, 9.112, 17.521], [0.928, 6.899, 6.99], [2.892, 5.455, 8.567], [7.207, 5.324, 6.052], [5.394, 2.157, 10.548], [1.286, 4.544, 12.173], [1.888, 4.573, 10.665], [2.158, 5.704, 12.844], [9.964, 2.059, 15.744], [1.356, 0.567, 20.748], [10.101, 8.672, 22.758], [0.903, 3.595, 15.887], [10.184, 5.223, 16.066], [3.104, 1.984, 21.231], [10.235, 9.125, 15.573], [9.713, 9.694, 18.785], [6.605, 0.614, 22.703], [2.642, 4.18, 18.106], [10.102, 7.232, 21.234], [5.901, 4.568, 16.04], [6.446, 2.339, 14.576], [8.426, 5.657, 18.685], [4.852, 8.347, 20.944], [8.65, 1.746, 17.32], [2.45, 2.52, 17.046], [8.745, 3.764, 15.72], [4.853, 9.82, 22.333], [8.364, 5.818, 20.749], [3.103, 0.614, 22.704], [8.35, 8.344, 20.947], [4.764, 1.112, 14.893], [5.686, 1.353, 16.78], [3.723, 2.998, 15.467], [6.599, 8.673, 22.761], [4.853, 3.098, 20.941], [6.604, 5.863, 22.703], [4.853, 4.57, 22.332], [1.396, 5.512, 18.732], [3.295, 1.707, 18.8], [10.106, 5.863, 22.708], [3.103, 5.865, 22.706], [3.104, 8.674, 22.759], [8.364, 0.567, 20.749], [1.355, 5.817, 20.749], [10.105, 0.612, 22.706], [10.252, 8.263, 17.614], [6.578, 1.717, 19.111], [8.354, 3.095, 20.946], [2.729, 7.089, 19.065], [4.342, 9.207, 17.695], [3.279, 0.647, 16.165], [1.352, 8.345, 20.948], [10.14, 4.58, 18.143], [6.119, 8.127, 17.545], [3.102, 7.234, 21.233], [6.601, 7.234, 21.234], [1.354, 9.82, 22.334], [6.841, 6.961, 19.01], [7.13, 4.256, 18.298], [4.637, 6.744, 17.43], [4.858, 0.571, 20.748], [10.105, 3.423, 22.756], [8.354, 9.818, 22.333], [6.602, 3.424, 22.757], [1.356, 3.095, 20.944], [1.356, 4.569, 22.333], [8.108, 10.758, 18.606], [3.106, 3.423, 22.758], [6.128, 7.74, 15.565], [7.027, 3.002, 16.794], [6.602, 1.985, 21.233], [10.146, 6.973, 19.181], [8.173, 8.729, 14.058], [8.357, 4.569, 22.333], [4.911, 0.572, 18.568], [6.488, 9.652, 18.859], [1.664, 10.066, 15.763], [10.105, 1.982, 21.232], [4.854, 5.82, 20.747], [3.322, 5.885, 15.134], [6.334, 8.322, 13.988], [7.944, 9.416, 16.735], [2.017, 6.884, 14.308], [0.936, 1.048, 14.258], [3.799, 3.886, 11.924], [1.187, 6.545, 16.994], [4.544, 4.565, 14.959], [8.889, 6.643, 16.924], [5.24, 5.433, 18.794], [4.478, 10.42, 12.114], [10.014, 7.975, 13.608], [0.257, 6.446, 14.538], [3.138, 7.74, 17.372], [6.063, 1.904, 12.048], [5.479, 9.958, 13.974], [0.849, 1.205, 16.917], [2.682, 8.356, 15.379], [5.189, 4.108, 13.216]]}, "run_times": ["melt and quench of 2 cells with the learned potential PET-MAD, 64 runs (162 atoms): 2,114 to 5,623 s each on 4 vCPUs (AMD EPYC, Intel Xeon).", "r²SCAN relaxation, 128 runs (162 atoms): 72 to 1,006 s each on 16 vCPUs (AMD EPYC, Intel Xeon).", "HSE06 single point, 4 runs (162 atoms): 407 to 1,090 s each on 16 vCPUs (AMD EPYC, Intel Xeon)."]}